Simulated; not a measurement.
{"formula": "ScCoIrIn", "space_group": "F-43m", "property": "magnetic ground state among collinear orders", "method": {"name": "r²SCAN", "program": "dft", "known_error": "On metals of V to Ni other than oxides and halides in our tests, it told rightly whether a magnet has a net moment or is an antiferromagnet in 82 of 96, made strong magnets' net moments 14% too large on average, and gave moments to 13 of 22 that have no magnetic order. Its competing phases and elements may have used any of our builds. Put on one zero, their energies agreed within 0.13 meV per atom in nine of ten, but about one magnetic run in fifty ended in another state."}, "notes": ["The moments are spins alone, and a site's is that within a sphere whose radius is about 0.4 of its atom's shortest bond.", "The values with spin–orbit coupling rest on a further run, with no atom moved and the spins started along c. All the others leave it out.", "r²SCAN puts the magnetic metals Cr, Fe and Co too low in energy beside many of their compounds, so one that has been made can seem unstable, most of all where that element is among its competing phases.", "Plain r²SCAN's moments in the antiferromagnetic metals that we tested were about right where the measured ones are large, but 1 to 2 μB too high where those are about 2 μB or less. Plain r²SCAN also gives moments, small or large, to many metals that have no magnetic order."], "caution": "Some of these results are doubtful; see the notes after them.", "structure": {"cell": {"a": 6.365}, "sites": [["Sc", "4a", 0, 0, 0], ["Co", "4c", 0.25, 0.25, 0.25], ["Ir", "4d", 0.75, 0.75, 0.75], ["In", "4b", 0.5, 0.5, 0.5]], "relaxed_in": "r²SCAN", "starting_structure": "a calculated one from the Open Quantum Materials Database"}, "values": {"magnetic_order": "antiferromagnetic", "kind_of_order_is_decided_in_this_method": true, "net_moment_μB_per_formula_unit": 0.0, "site_moments_μB": {"Co": [1.43, -1.43]}, "with_spin_orbit": {"sizes_of_spin_moments_μB": {"Co": 1.44}}, "without_it_on_the_same_k_points": {"sizes_of_spin_moments_μB": {"Co": 1.44}}, "list_of_orders": [{"order": "the ground state's order (spins opposed in 2/3 of the Co–Co pairs at 4.50 Å and 1/3 at 6.36 Å)", "energy_meV_per_magnetic_atom": -49}, {"order": "spins opposed in half of the Co–Co pairs at 4.50 Å and all at 6.36 Å", "energy_meV_per_magnetic_atom": -16.0}, {"order": "spins opposed in 2/3 of the Co–Co pairs at 4.50 Å and none at 6.36 Å", "energy_meV_per_magnetic_atom": -14.0}, {"order": "parallel spins", "energy_meV_per_magnetic_atom": 0}]}, "ground_state": {"method": "r²SCAN", "program": "dft", "energy_above_hull_meV_per_atom": 85}, "notes_on_the_results": {"notes": ["By their coarse meshes of k-points, the list's energies can be several meV off.", "Spins are opposed in 2/3 of the Co–Co pairs at 4.50 Å and in 1/3 at 6.36 Å.", "This is the lowest state found from five collinear starts. The list's distances and energies, per Co, are from rougher runs with fewer k-points, on the structure relaxed from parallel spins. With the two compared states relaxed and with the full k-points, this state lies 62 meV per Co below parallel spins. The list leaves out the state without moments, which lies at +162.", "In its magnetic order, a distortion strains the crystal by up to 1.1%, which is averaged out in the structure that is given."]}}